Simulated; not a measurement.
{"step": "cyclo[C(CHCH3)CCHCHCH]* → cyclo[C(CHCH3)CCCHCH]* + H*", "face": "NiSi₂(111)", "about": "Part of a network of reactions for the thermal atomic layer deposition of NiSi2 on itself. The slab was cut from the crystal at rev-vdW-DF2's lattice (a = 5.437 Å), and is 10.9 Å thick, with its lowest 50% of atoms held and Si outermost. In rev-vdW-DF2 it had the lowest surface energy of 18 endings of 9 low-index faces that aren't polar, each in its smallest cell, at chemical potentials midway between those of the film's equilibria with its two neighbouring solids. In rev-vdW-DF2's tests of this slab with Cl, CO and an adatom, a finer k-mesh than the energies' moved an energy of adsorption by up to 0.02 eV (2.5%), a wider cell (where the site was the same) by 0.009 eV (1.1%), and more held layers by 0.01 eV (1.2%), where the percentages are of those energies' mean size.", "method": "Plane-wave PAW DFT in our DFT code. rev-vdW-DF2 made the structures and vibrations, from starts that learned potentials proposed, and r²SCAN+rVV10, optB88-vdW and RPBE are single points on those structures. optB88-vdW is close kin to rev-vdW-DF2, so their agreement shows little, and RPBE has no dispersion, so it binds large fragments too weakly. A star marks what is adsorbed. Each fragment is alone in its cell on a clean face, where a film that grows is crowded and rough. Energies are electronic, with no zero-point energy unless they say so. The slab is Ni36Si72, with its lowest 54 atoms held, in a cell of 1.15 nm² by 27.5 Å, with a dipole correction. Its k-mesh is 2×2 shifted for structures and 3×3 shifted for energies, which are extrapolated from a Gaussian smearing of 0.2 eV. Each energy had a search for lower electronic states. rev-vdW-DF2's also tested for a magnet, and the other methods have spin only where it found one. Wavenumbers are with the slab held still, so by the reduced mass the stretch of a bond to one of its atoms is too low, by up to about half where that atom is much the lighter. Reactants and products are each at their lowest found, and apart, from runs that aren't among those timed here. Atoms count as bonded within 1.22 times the sum of their covalent radii plus 0.1 Å, and hollows of different stacking aren't told apart.", "search": "The learned potential PET-MAD began 18 scans and 40 guesses with the bonds half made, and refined the lowest, which it also tried at 24 other places. Another learned potential climbed from 32 copies of the lowest tops. DFT tried 3 of the lowest paths, and a lower one may exist. Moves between sites and conformers are taken to be faster than the step. One calculator jumped between all these structures, which is the likely cause of any warning on its trajectory's energy.", "known_errors": ["Against 15 barriers of small molecules on Ru, Rh, Ir and NiAl, derived from measurements (three are those of functionals that match molecular beams, one of them RPBE), the mean absolute error was 0.41 eV (46% of the mean size) in rev-vdW-DF2, 0.50 (55%) in r²SCAN+rVV10, 0.35 (39%) in optB88-vdW and 0.16 (18%) in RPBE. On average rev-vdW-DF2 put the 7 from the gas 0.56 eV (77%) too low, the 5 splittings on the surface 0.29 eV (31%) too low and the 3 recombinations 0.28 eV (22%) too high. In rev-vdW-DF2, 29 differences between them of over 0.2 eV (0.87 on average) were 58% off, and 86% had the right sign. So rev-vdW-DF2 missed our pass mark (0.2 eV and 25%, with differences under 50% off and 85% right in sign). RPBE met it. Trends between faces are barely tested. No measured case had a halogen, a precursor or a large ligand, or was on Mo or a silicide.", "A random 162 steps were searched again on PET-MAD alone, about three times as hard and from another seed. In rev-vdW-DF2 its top was over 0.1 eV lower (about 14% of a typical barrier) in 24, and that much higher in 11. Only 10 of the lower ones were converged saddles that lead to the products, and those were at most 0.5 eV lower.", "As a test of the program alone, VASP made r²SCAN+rVV10 single points on the same structures for 1099 steps of smaller fragments without spin. Its barriers differed from our DFT code's by a mean 0.004 eV (0.6% of their mean size), and by at most 0.03."], "outcome": "The top is a saddle that was converged on DFT's forces, with a negative curvature along its mode. DFT relaxations from its two sides gave the structures before and after it. Those could stop at 0.05 eV/Å, so either may be a shelf and no true minimum.", "top_above_the_reactants_eV": {"rev-vdW-DF2": 1.45, "r²SCAN+rVV10": 1.55, "optB88-vdW": 1.44, "RPBE": 1.41, "range": "0.14 eV, 10% of their mean size (0.11 eV without RPBE)"}, "reaction_energy_eV": {"rev-vdW-DF2": 0.39, "r²SCAN+rVV10": 0.33, "optB88-vdW": 0.39, "RPBE": 0.46, "range": "0.13 eV, 33% of their mean size (0.06 eV without RPBE)", "signs": "agree"}, "rates": {"about": "By transition-state theory, at kT/h over the highest in free energy of the top and the two sides, with no tunnelling, diffusion or count of equivalent paths. Where two fragments meet, a constant is per site, and is to be multiplied by both coverages. The adsorbate's atoms vibrate harmonically on a rigid slab, with imaginary modes and those under 50 cm⁻¹ raised to that, which understates the entropy of what is loosely bound.", "°C": [200, 300, 400], "forward": {"rev-vdW-DF2_zero_point_change_to_the_top_eV": -0.2, "rev-vdW-DF2_prefactor_over_the_top_at_300_°C_per_s": "9.3e+12", "log10_rate_constant_per_s": {"rev-vdW-DF2": [-0.4, 2.0, 3.7], "r²SCAN+rVV10": [-1.5, 1.1, 2.9], "optB88-vdW": [-0.3, 2.1, 3.8], "RPBE": [0.0, 2.3, 3.9], "range": [1.5, 1.2, 1.0], "range_without_RPBE": [1.2, 1.0, 0.9]}}, "backward": {"rev-vdW-DF2_zero_point_change_to_the_top_eV": -0.08, "rev-vdW-DF2_prefactor_over_the_top_at_300_°C_per_s": "1.8e+13", "log10_rate_constant_per_s": {"rev-vdW-DF2": [2.7, 4.6, 6.0], "r²SCAN+rVV10": [1.1, 3.2, 4.8], "optB88-vdW": [2.9, 4.7, 6.0], "RPBE": [3.9, 5.6, 6.8], "range": [2.8, 2.4, 2.0], "range_without_RPBE": [1.8, 1.5, 1.2]}}}, "in_rev-vdW-DF2": {"apart": {"cyclo[C(CHCH3)CCHCHCH]*": "C to 1 Si (×2); C to 1 Ni and 1 Si", "cyclo[C(CHCH3)CCCHCH]*": "C to 1 Si (×3); C to 1 Ni and 1 Si (×2)", "H*": "H to 1 Si"}, "along_the_path": {"before": {"eV_against_the_top_on_the_structures_mesh": -1.51, "parting_C9–H10_Å": 1.09, "bonded": "C to 1 Si (×2); C to 1 Ni and 1 Si"}, "top": {"eV_against_the_top_on_the_structures_mesh": 0.0, "parting_C9–H10_Å": 1.81, "bonded": "C to 1 Si (×2); C to 1 Ni and 1 Si; H to 1 Si"}, "after": {"eV_against_the_top_on_the_structures_mesh": -0.53, "parting_C9–H10_Å": 3.38, "bonded": "C to 1 Si (×2); C to 1 Ni and 1 Si; H to 1 Si"}}, "at_the_top": {"bonds_to_the_slab_Å": {"C5–Si(s)": [1.99], "C8–Si(s)": [1.94], "C8–Ni(s)": [2.08], "C9–Si(s)": [1.91], "H10–Si(s)": [1.66]}, "own_bonds_Å": {"C1–C5": 1.52, "C5–C7": 1.47, "C7–C8": 1.46, "C8–C9": 1.5, "C9–C11": 1.42, "C7–C13": 1.4, "C11–C13": 1.41}, "bader_charge_e": -2.21, "bader_charges_e": {"C1": 0.03, "C5": -0.51, "C7": -0.03, "C8": -0.77, "C9": -0.67, "C11": -0.04, "C13": -0.04}, "work_function_eV": {"clean": 4.74, "with_it": 4.41}, "d_band_centre_of_the_bonded_atoms_when_clean_eV": -2.67, "largest_move_of_a_slab_atom_Å": 0.24, "wavenumbers_cm-1": "976i 83 111 140 215 240 245 260 310 381 455 486 622 644 662 735 768 818 876 905 928 987 1009 1051 1059 1084 1135 1188 1219 1268 1302 1359 1379 1435 1437 1446 2842 2931 2987 2998 3096 3118", "structure_Å": "C1 0.00 0.00 2.90; H2 0.62 -0.86 2.58; H3 -0.41 -0.23 3.90; H4 0.66 0.88 2.99; C5 -1.12 0.25 1.90; H6 -1.70 -0.68 1.72; C7 -2.01 1.39 2.15; C8 -3.02 1.83 1.19; C9 -3.32 3.26 1.54; H10 -5.06 3.72 1.36; C11 -2.63 3.51 2.76; H12 -2.61 4.48 3.27; C13 -1.85 2.40 3.11; H14 -1.17 2.35 3.96; Si(s) -0.50 0.60 0.04; Ni(s) -2.38 1.84 -0.79; Si(s) -4.27 0.78 0.14; Si(s) -2.59 4.09 -0.01; Si(s) -6.13 3.99 0.12"}}, "run_times": ["a search for a fragment's poses with the learned potential PET-MAD (122 atoms): 711 s on 16 vCPUs (AMD EPYC).", "a search for a step's saddles with the learned potential PET-MAD (122 atoms): 975 s on 16 vCPUs (Intel Xeon).", "rev-vdW-DF2 search for a saddle and its ends in our DFT code, with the learned potential PET-MAD choosing the steps, 2 runs (122 atoms): 578 to 969 s each on 16 vCPUs (AMD EPYC, Intel Xeon).", "rev-vdW-DF2 relaxation of a slab in our DFT code (108 atoms): 33 s on 16 vCPUs (AMD EPYC).", "rev-vdW-DF2 single point on a slab in our DFT code, with a search for lower electronic states, 3 runs (108 to 122 atoms): 26 to 305 s each on 16 vCPUs (AMD EPYC).", "r²SCAN+rVV10 single point on a slab in our DFT code, with a search for lower electronic states, 2 runs (108 to 122 atoms): 128 to 220 s each on 16 vCPUs (AMD EPYC, Intel Xeon).", "optB88-vdW single point on a slab in our DFT code, with a search for lower electronic states, 2 runs (108 to 122 atoms): 47 to 250 s each on 16 vCPUs (AMD EPYC, Intel Xeon).", "RPBE single point on a slab in our DFT code, with a search for lower electronic states, 2 runs (108 to 122 atoms): 43 to 45 s each on 16 vCPUs (AMD EPYC).", "searches for saddles and their ends with a learned potential, and not DFT (122 atoms): 15 s on one shared H100.", "rev-vdW-DF2 force constants of an adsorbate by finite differences in our DFT code, 3 runs (122 atoms): 417 to 548 s each on 16 vCPUs (AMD EPYC)."]}